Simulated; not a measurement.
{"formula": "V0.5Rh0.5O2", "space_group": "Pmma", "property": "random alloy", "of": {"alloy": "V1-xRhxO2", "x": 0.5}, "method": {"name": "r²SCAN+U (U = 1 eV on V) on a special quasirandom cell of 48 atoms, at 0 K and without the entropy of mixing", "program": "The DFT code, and icet 4.0 for the arrangement", "known_error": "We have no test on such alloys, and in our tests on eight alloys of two metals, the mixing energy missed the measured or fitted one by 17 meV per atom on average, and by 48 in Cu–Au."}, "notes": ["r²SCAN+U can choose the wrong magnetic order for an end member, or give one to a crystal that really has none.", "Spin–orbit coupling is left out, though it is strong on Rh, and can change or remove the moments, and with them the order and any gap.", "The distances are means over each shared site's 6 nearest atoms.", "V is spread evenly over 2 kinds of site, though real atoms may prefer one.", "The formation energy is relative to fcc Rh, V's fitted energy and O₂'s fitted energy."], "caution": "Some of these results are doubtful; see the notes after them.", "structure": {"cell": {"a": 6.341, "b": 3.014, "c": 6.359}, "sites": [[{"V": 0.5, "Rh": 0.5}, "2e", 0.25, 0, 0.2441], [{"V": 0.5, "Rh": 0.5}, "2f", 0.25, 0.5, 0.7453], ["O", "2e", 0.25, 0, 0.5519], ["O", "2e", 0.25, 0, 0.9455], ["O", "4j", 0.0524, 0.5, 0.2491]], "relaxed_in": "r²SCAN+U", "starting_structure": "one between the relaxed VO2 and RhO2, both begun in the structure of VO2, which is a calculated one from the Materials Project"}, "values": {"mixing_energy_meV_per_atom": 11.0, "interaction_parameter_eV_per_shared_site": 0.132, "formation_energy_eV_per_atom": -1.745, "net_spin_moment_μB_per_atom": 0.23, "mean_sizes_of_spin_moments_in_atomic_spheres_μB": {"Rh": 0.29, "V": 0.71}, "density_g_per_cm3": 5.95, "volume_Å3_per_atom": 10.13, "volume_above_vegards_law_percent": 0.1, "mean_nearest_neighbour_distances_Å": {"V–O": 1.92, "Rh–O": 1.98}}, "ground_state": {"method": "r²SCAN+U", "program": "dft", "energy_above_hull_meV_per_atom": 40}, "notes_on_the_results": {"notes": ["The cell has no gap in r²SCAN+U, so HSE06 wasn't run.", "Among measured and predicted phases the hull is of RhVO4 (Cmcm), and lies 29 meV per atom below the end members in this structure, from which the mixing energy is taken.", "The mixing energy takes the end members on the cell's own k-points, and would be 11.1 meV per atom with them on their usual meshes. In our tests on small cells of metals, the k-points left errors of up to 4 meV per atom in the mixing energy.", "The cell's spins were started in the ferromagnetic order that was found for VO2, with its ions' orbitals filled as in the end members. Another cell, which was started in RhO2's order, gave a mixing energy of 16.8 meV per atom, at x = 0.5. No other start was tried, so a lower state may exist, and a real alloy's spins may be disordered. The mixing energy is taken from each end member's own lowest state, which for RhO2 is antiferromagnetic.", "The cell comes out as a metal with its U, which suits insulators: a U favours moments, and an order of charges or orbitals that would open a gap can be missed.", "A U can give moments to a compound with one d electron that really has none, as it does the metal SrVO₃, and VO₂, whose ions really pair. An end member here has similarly small moments, so the alloy's values may share that doubt.", "The structure is the supercell's average, in VO2's symmetry, and the atoms lie up to 0.14 Å from its sites. A learned potential took the relaxation's first steps, and DFT finished it.", "The crystal lies 40 meV per atom above another structure of this formula, one from our own calculations in space group Cmcm. That structure has a formation energy of −1.785 eV per atom and 12.0 Å³ per atom, and is listed with 12 atoms in its primitive cell. On its own mesh of k-points, that structure's gap is 0.8 eV in r²SCAN+U (a full calculation, which looks between those k-points, may find it up to 1 eV narrower, or closed)."]}, "run_times": {"this_property": ["r²SCAN+U single point, 22 runs: from 5 s (6 atoms, 300 k-points, light settings) to 25 s (24 atoms, 100 k-points, spin-polarised, light settings) on 4 vCPUs (AMD EPYC), summing to 4.5 min.", "r²SCAN+U single point, 11 runs (spin-polarised): from 6 s (24 atoms, 80 k-points, light settings) to 8.4 min (48 atoms, 192 k-points) on 16 vCPUs (AMD EPYC), summing to 19 min.", "r²SCAN+U search for the lowest filling of the orbitals, 2 runs (spin-polarised, light settings): 15 s (6 atoms, 54 k-points) and 23 s (24 atoms, 18 k-points) on 4 vCPUs (AMD EPYC).", "r²SCAN+U relaxation, 3 runs (6 atoms): from 10 s (300 k-points, 8 steps) to 14 s (648 k-points, 5 steps) on 4 vCPUs (AMD EPYC), summing to 38 s.", "r²SCAN+U relaxation, 5 runs (spin-polarised): from 14 s (12 atoms, 160 k-points, 6 steps) to 6.5 min (48 atoms, 72 k-points, 7 steps) on 16 vCPUs (AMD EPYC), summing to 13 min.", "r²SCAN+U single point with band energies, 2 runs (12 atoms, 330 k-points, spin-polarised): 9 s (bands at 34 k-points) and 12 s (bands at 197 k-points) on 16 vCPUs (AMD EPYC).", "r²SCAN+U single point with band energies (12 atoms, 330 k-points, bands at 7 k-points, spin-polarised): 27 s on 4 vCPUs (AMD EPYC).", "The learned potential PET-MAD, first guess at the structure, which DFT may not use (24 atoms): 21 s on 4 vCPUs (AMD EPYC).", "r²SCAN single point, 3 runs (24 atoms): from 15 s (112 k-points, light settings) to 21 s (40 k-points, spin-polarised) on 4 vCPUs (AMD EPYC), summing to 56 s.", "r²SCAN single point, 37 runs (spin-polarised): from 8 s (24 atoms, 128 k-points, light settings) to 49 s (48 atoms, 81 k-points, light settings) on 16 vCPUs (AMD EPYC), summing to 13 min.", "r²SCAN relaxation, 9 runs (24 atoms): from 13 s (72 k-points, spin-polarised, 2 steps) to 48 s (360 k-points, spin-polarised, 5 steps) on 16 vCPUs (AMD EPYC), summing to 4.0 min.", "r²SCAN single point with band energies (24 atoms, 360 k-points, bands at 187 k-points, spin-polarised): 57 s on 16 vCPUs (AMD EPYC).", "The learned potential PET-OMat, relaxations of the shaken end members, with the choice of their supercell (48 atoms): 28 s on 4 vCPUs (AMD EPYC).", "icet and the learned potential PET-OMat, search for a special quasirandom structure, and its relaxation to start DFT from (48 atoms): 30 s on 4 vCPUs (Intel Xeon).", "r²SCAN+U relaxation, unconverged, 2 runs (48 atoms, 72 k-points, spin-polarised, 6 steps): 8.8 to 14 min each on 16 vCPUs (AMD EPYC).", "Together these used 20 vCPU-hours.", "Its runs, timed or not, include those on its pure end members."]}}